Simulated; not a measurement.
{"formula": "ErCuS2", "space_group": "Pnma", "property": "point defect", "of": {"defect": "Cu vacancy"}, "method": {"name": "r²SCAN supercell at one k-point, searched from several starting structures in PBEsol, corrected for its size, and set against HSE06's band edges", "program": "VASP 6.6.1, with our DFT code for the band edges and the permittivity, and pydefect 0.10.1 for the correction"}, "notes": ["Charges from +1 to −1 were calculated, in a supercell of 64 atoms whose images lie 10.0 Å apart. There, at one mean-value k-point, away from Γ, VASP relaxed seven defect structures with PBEsol, and then, with r²SCAN, the best at each charge that the defect held. A relaxation stops, often at its first step in the second functional, once it is predicted to gain under 4 meV more in the first or 8 meV in the second, and that gain is counted. One that runs out of steps may have up to 50 meV left. The size correction (after Kumagai and Oba) uses a static permittivity of 13.3 to 16.1 by axis.", "Aligned by the mean electrostatic potential, HSE06's valence-band top lies 0.63 eV below r²SCAN's, and its conduction-band bottom 0.10 eV above r²SCAN's, whose gap is 1.93 eV with the supercell's settings. The 4f electrons of Er are held in the core, so any band edge, level or trapping that they would bring is left out. Unless it is said below, a deep level stays put while those edges move, so its depth changes by that edge's shift.", "The remaining notes are on the crystal's structure and ground state.", "Er is calculated as trivalent, with its 4f electrons held in the core, so their moment and levels are left out. Its PAW file is pslibrary's, regenerated with an added f projector that was set by agreement with VASP.", "r²SCAN puts Cu's and Ag's filled d levels too high, so such a compound's gap is typically 0.6 to 1.1 eV too narrow, and can close."], "caution": "Some of these results are doubtful; see the notes after them.", "structure": {"cell": {"a": 13.278, "b": 3.911, "c": 6.214}, "sites": [["Er", "4c", 0.1341, 0.25, 0.0003], ["Cu", "4c", 0.4556, 0.25, 0.1215], ["S", "4c", 0.2956, 0.25, 0.2595], ["S", "4c", 0.4603, 0.25, 0.744]], "relaxed_in": "r²SCAN", "starting_structure": "a measured one from the Crystallography Open Database"}, "values": {"host_band_gap_eV": 2.66, "stable_charges": [0, -1], "transition_levels": [{"charges": "0/-1", "above_valence_band_eV": 0.05, "below_conduction_band_eV": 2.6, "kind": "shallow acceptor"}], "formation_energy_with_fermi_level_at_valence_band_top_eV": {"0": 1.04, "-1": 1.09}, "formation_energy_with_fermi_level_in_mid_gap_eV": -0.23, "growth_for_these_energies": {"favours_the_defect": "most", "chemical_potentials_from_elements_at_0_K_eV": {"Cu": -0.27}, "in_equilibrium_with": ["solid Er₂S₃ (structure by analogy)", "solid CuS from the Materials Project"]}, "opposite_growth": {"chemical_potentials_from_elements_at_0_K_eV": {"Cu": 0.0}, "in_equilibrium_with": ["elemental Cu"], "adds_to_formation_energy_eV": 0.27}}, "ground_state": {"method": "r²SCAN", "program": "our DFT code", "energy_above_hull_meV_per_atom": 0, "magnetic_order_without_4f_moments": "none"}, "notes_on_the_results": {"notes": ["The level (0/−1) is shallow: no deeper state of its hole was found by a search that began in PBEsol, and a hydrogen-like model with a calculated band mass of 0.81 free-electron masses binds it by roughly 0.053 eV.", "At a charge of −1, its 4 nearest S (at first 2.29 to 2.40 Å away) move by under 0.05 Å on average, and its 2 nearest Cu (at first 2.74 Å away) move about 0.05 Å inwards.", "With the Fermi level less than 1.56 eV below the conduction-band bottom its energy is below zero, so it would form until it had pushed the Fermi level back.", "HSE06 often makes so wide a gap too narrow, by a few tenths of an eV or, in the widest, by over 2 eV, so levels may lie further from one edge or both than is given, and one just inside the true gap may be missed. The edges' error also passes into the formation energies of charged states, and of those with a shallow or localised carrier."], "on_the_method": {"known_error": "This sort of defect wasn't checked systematically, but donors' levels deeper than 0.1 eV were 0.4 eV from measured ones on average, and anion vacancies' 0.6 eV; formation energies were 0.5 eV off for Schottky and Frenkel pairs, nearly all in halides, and a like calculation of neutral oxygen vacancies was 0.8 eV off."}}, "run_times": {"this_property": ["Our DFT code, r²SCAN single point (16 atoms, 30 k-points): 10 s on 4 vCPUs (AMD EPYC).", "Our DFT code, HSE06 single point with band energies (16 atoms, 30 k-points, bands at 4 k-points): 2.3 min on 16 vCPUs (AMD EPYC).", "Our DFT code, r²SCAN single point with band energies (16 atoms, 64 k-points, bands at 4 k-points): 19 s on 4 vCPUs (AMD EPYC).", "Our DFT code, r²SCAN DFPT Γ-point phonons, permittivity and Born charges with their ground state (16 atoms, 48 k-points, 384-point k-mesh for the field's response in a reduced basis): 8.5 min on 16 vCPUs (AMD EPYC).", "pydefect, finite-size charge corrections, 8 runs: 1 to 3 s each on 4 vCPUs (AMD EPYC), summing to 16 s.", "Its runs, timed or not, include those on the perfect crystal, and any on an element, but not those behind its hull of competing phases."]}}